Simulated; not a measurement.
{"formula": "TlBiS2", "space_group": "R-3m", "property": "large polarons", "method": {"name": "r²SCAN+rVV10, by Fröhlich's model and Feynman's solution of it, from the band masses, the Born charges and the vibrations at Γ, with the response to a field in r²SCAN", "program": "dft", "known_error": "In our tests on six simple semiconductors and halides, the electrons' coupling lay within 20% of the value that follows from measurements in five (listed by Devreese, arXiv:cond-mat/0004497) and was half of it in CuCl (whose measured phonon we took from memory), and holes, edges of d or f bands and compounds of Pb, Bi or Po weren't tested."}, "notes": ["Spin–orbit coupling is left out. Where an edge is made of the levels of Tl or Bi, other than s levels, it can change that carrier's mass severalfold, and the other values change with the mass.", "Masses are in electron masses, at the polar phonons' energy from each band edge, and α is the Fröhlich coupling. The model leaves out short-range forces, which can trap a carrier whatever its α.", "Here k is in the reciprocal vectors of the cell that is given.", "The remaining notes are on the crystal's structure and ground state.", "The ground state's two gaps alone don't show whether spin–orbit coupling has inverted the bands.", "Without spin–orbit coupling, the gap in r²SCAN+rVV10 of a compound of Pb, Bi or Po can be far wider than the real one, as it is in PbTe and Bi₂Te₃.", "With spin–orbit coupling a gap in r²SCAN+rVV10 is usually too narrow, unless the bands are inverted, so it needn't be nearer the real one than the gap without."], "caution": "Some of these results are doubtful; see the notes after them.", "values": {"electron_frohlich_coupling": 0.638, "electron_polaron_binding_meV": 17, "electron_polaron_mass_m_e": 0.2, "hole_frohlich_coupling": 0.692, "hole_polaron_binding_meV": 19, "hole_polaron_mass_m_e": 0.24, "mean_longitudinal_polar_phonon_meV": 27}, "structure": {"cell": {"a": 4.095, "c": 22.098}, "sites": [["Tl", "3a", 0, 0, 0], ["Bi", "3b", 0, 0, 0.5], ["S", "6c", 0, 0, 0.2376]], "relaxed_in": "r²SCAN+rVV10", "starting_structure": "a measured one from the Crystallography Open Database"}, "ground_state": {"method": "r²SCAN+rVV10", "program": "dft", "energy_above_hull_meV_per_atom": 0, "magnetic_order": "none"}, "notes_on_the_results": {"notes": ["ε∞ is 13.00 and ε₀ is 85.1, and 1/ε∞ − 1/ε₀, as a mean over directions, is 0.0650. The longitudinal polar modes that screen most lie between 18 and 30 meV.", "Electrons, at Γ: the conductivity mass is 0.18, and α uses ⟨√m⟩² = 0.18. Summed over the polar modes, α is 0.64, and with a mean phonon of 27 meV the length √(ħ/2mω) is 27.9 Å. The polaron is bound by 17.1 meV, and its mass is 0.20. Another valley at the zone-boundary point k = (0, 0.5, 1), 0.06 eV further from the gap, is left out.", "Holes, at Γ: the conductivity mass is 0.22, and α uses ⟨√m⟩² = 0.22. Summed over the polar modes, α is 0.69, and with a mean phonon of 27 meV the length √(ħ/2mω) is 25.7 Å. The polaron is bound by 18.5 meV, and its mass is 0.24.", "With so narrow a calculated gap, ε∞ and a light band's mass can be far off, and the polarons' values with them.", "Spin–orbit coupling more than halves the gap in r²SCAN+rVV10, so these values, which leave it out, may be far off."]}, "run_times": {"this_property": ["r²SCAN+rVV10 finite-difference Γ-point phonons with their ground state, 2 runs (4 atoms): 9 s (392 k-points) and 52 s (1,728 k-points) on 16 vCPUs.", "r²SCAN DFPT permittivity and Born charges with their ground state (4 atoms, 392 k-points, further k-points of its own for the field's response): 15 s on 16 vCPUs (AMD EPYC).", "r²SCAN+rVV10 single point with band energies (4 atoms, 256 k-points, bands at 56 k-points): 12 s on 4 vCPUs (Intel Xeon).", "r²SCAN+rVV10 single point with band energies, 3 runs (4 atoms, 256 k-points): from 3 s (bands at 7 k-points) to 4 s (bands at 25 k-points) on 4 vCPUs (AMD EPYC), summing to 10 s.", "Together these used 22 vCPU-minutes."]}}